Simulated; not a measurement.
{"formula": "Cs3HSe2O8", "space_group": "C2/m", "property": "dielectric response", "method": {"name": "r²SCAN perturbation theory, at 0 K", "program": "dft", "known_error": "In our tests against measurements, in r²SCAN, electronic permittivities of main-group and closed-shell compounds were typically 4% too high (65 crystals), but no tested crystal was molecular or hydrogen-bonded."}, "notes": ["The indices and the reflectance, at normal incidence, hold well below the gap and above the vibrations, and the polarisability is by Clausius and Mossotti's relation. A single permittivity is a mean over directions, and the single index and the reflectance follow from the mean electronic permittivity. The principal indices are listed lowest first, and the birefringence is their spread.", "Tensors have x along a and y in the plane of a and b, and a Born tensor is that of the atom at its site's listed position, with a row for each direction of the field. An element's sites are numbered in the structure's order.", "The listed frequencies are harmonic, at Γ and transverse, with each degenerate set given once, and a negative one is imaginary. Stability away from Γ wasn't calculated.", "The remaining notes are on the crystal's structure and ground state.", "The gap in r²SCAN is typically 20 to 30% too narrow, by our tests."], "caution": "Some of these results are doubtful; see the notes after them.", "values": {"static_permittivity": null, "electronic_permittivity": 2.52, "ionic_permittivity": null, "refractive_index": 1.59, "principal_refractive_indices": [1.566, 1.586, 1.612], "birefringence": 0.046, "reflectance_below_the_gap": 0.052, "electronic_polarisability_Å3_per_formula_unit": 22.0, "static_permittivity_tensor": null, "electronic_permittivity_tensor": [[2.57, 0, -0.06], [0, 2.52, 0], [-0.06, 0, 2.48]], "born_charges_e": [{"site": "Cs1", "mean": 1.33, "tensor": [[1.25, 0, 0.12], [0, 1.46, 0], [0.03, 0, 1.28]]}, {"site": "Cs2", "mean": 1.38, "tensor": [[1.42, 0, 0.03], [0, 1.42, 0], [0.08, 0, 1.31]]}, {"site": "H", "mean": 1.0, "tensor": [[2.23, 0, -0.44], [0, 0.31, 0], [-1.58, 0, 0.46]]}, {"site": "Se", "mean": 3.14, "tensor": [[3.08, 0, -0.43], [0, 3.07, 0], [-0.19, 0, 3.27]]}, {"site": "O1", "mean": -1.34, "tensor": [[-1.98, 0, 0.11], [0, -1.06, 0], [0.16, 0, -1.0]]}, {"site": "O2", "mean": -1.59, "tensor": [[-1.8, 0, 0.55], [0, -0.92, 0], [1.02, 0, -2.06]]}, {"site": "O3", "mean": -1.38, "tensor": [[-1.24, 0.23, -0.04], [0.28, -1.7, 0.23], [-0.15, 0.32, -1.19]]}], "infrared_active_frequencies_cm-1": [-618, 49, 59, 62, 82, 84, 87, 102, 115, 122, 322, 322, 389, 389, 435, 793, 887, 896, 933, 1179, 1554], "permittivity_that_each_adds": null, "other_optical_frequencies_cm-1": [50, 60, 68, 71, 91, 96, 104, 122, 233, 319, 363, 394, 416, 598, 801, 863, 881, 897], "highest_polar_longitudinal_frequency_cm-1": 1556}, "structure": {"cell": {"a": 10.932, "b": 6.382, "c": 8.458, "beta": 112.09}, "sites": [["Cs", "2a", 0, 0, 0], ["Cs", "4i", 0.1973, 0, 0.609], ["H", "2b", 0, 0.5, 0], ["Se", "4i", 0.4301, 0, 0.2358], ["O", "4i", 0.2893, 0, 0.2608], ["O", "4i", 0.3961, 0, 0.0214], ["O", "8j", 0.0165, 0.2875, 0.3112]], "relaxed_in": "r²SCAN", "starting_structure": "a calculated one from the Materials Project"}, "ground_state": {"method": "r²SCAN", "program": "dft", "energy_above_hull_meV_per_atom": 0, "magnetic_order": "none"}, "notes_on_the_results": {"notes": ["The static permittivity is too unsure to count as a result. A vibration at Γ is imaginary, at 618i cm⁻¹, so in r²SCAN the crystal would distort, unless zero-point motion or heat holds it. The ions' response holds only at a minimum. Moving the atoms along the vibration at 618i cm⁻¹ would lower the space group to Cm. From the electrons and the real vibrations alone, the static permittivity would be 6.17 along b, and from 5.52 to 7.62 in the plane of a and c, with a mean of 6.44. That leaves out a polar vibration that came out imaginary or at zero, so a real crystal's value may be far higher for a field along that vibration's dipole.", "The lowest optical vibration's kinetic energy is 70% H, 17% O and 12% Se, and the highest one's 96% H.", "A proton lies in a short hydrogen bond, which harmonic vibrations describe poorly.", "The structure's symmetry forbids piezoelectricity."]}, "run_times": {"this_property": ["r²SCAN DFPT Γ-point phonons, permittivity and Born charges with their ground state (14 atoms, 30 k-points, further k-points of its own for the field's response): 32 s on 16 vCPUs (Intel Xeon)."]}}